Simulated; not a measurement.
{"formula": "BaIn2Si3O10", "space_group": "P2_1/m", "property": "band gap under pressure", "method": {"name": "r²SCAN, from cells of slightly less and more volume with the shape and atoms relaxed, at 0 K", "program": "dft", "known_error": "In our tests of r²SCAN on nine mostly stiff crystals without moments, the gap's dE/d ln V was on average 1.0 eV from the measured one and its dE/dP 7 meV per GPa, though a soft crystal's error per GPa can be many times that."}, "notes": ["The remaining notes are on the crystal's structure and ground state.", "The gap in r²SCAN is typically 20 to 30% too narrow, by our tests."], "values": {"gap_slope_with_pressure_meV_per_GPa": 59.6, "gap_slope_with_log_volume_eV": -7.08, "least_direct_gap_slope_with_log_volume_eV": -7.01, "hydrostatic_bulk_modulus_GPa": 119}, "structure": {"cell": {"a": 5.34, "b": 11.995, "c": 6.651, "beta": 106.5}, "sites": [["Ba", "2e", 0.2442, 0.25, 0.4781], ["In", "4f", 0.1569, 0.6, 0.1785], ["Si", "2e", 0.423, 0.25, 0.0115], ["Si", "4f", 0.3005, 0.5569, 0.709], ["O", "2e", 0.122, 0.25, 0.8686], ["O", "2e", 0.6387, 0.25, 0.8828], ["O", "4f", 0.0952, 0.5475, 0.8535], ["O", "4f", 0.1493, 0.6177, 0.4921], ["O", "4f", 0.4399, 0.0592, 0.6918], ["O", "4f", 0.4612, 0.1419, 0.1651]], "relaxed_in": "r²SCAN", "starting_structure": "a guess, made by putting other elements into another crystal's structure, and relaxing or resizing it with learned potentials"}, "ground_state": {"method": "r²SCAN", "program": "dft", "energy_above_hull_meV_per_atom": 0, "band_gap_eV": 3.81, "magnetic_order": "none"}, "notes_on_the_results": {"notes": ["With 2% less and more volume (steps of 0.02 in ln V), and the shape and atoms relaxed, the pressure changes by +2.48 and −2.27 GPa, which is a bulk modulus of 119 GPa. Each 1% of volume changes a by 0.32%, b by 0.41% and c by 0.23%, and the angles too.", "The r²SCAN gap changes by +141 meV when squeezed and by −142 meV when stretched, so dE/d ln V is −7.08 eV and dE/dP is 59.6 meV per GPa.", "The least direct gap changes by +138 meV when squeezed and by −142 meV when stretched, so its dE/d ln V is −7.01 eV and its dE/dP is 59.0 meV per GPa."]}, "run_times": {"this_property": ["r²SCAN relaxation in a fixed cell, 7 runs (32 atoms, 96 k-points): from 25 s (3 steps) to 51 s (5 steps) on 16 vCPUs (AMD EPYC), summing to 4.1 min.", "r²SCAN single point with band energies, 3 runs (32 atoms, 24 k-points, bands at 37 k-points): 12 to 14 s each on 16 vCPUs (AMD EPYC), summing to 39 s.", "Together these used 76 vCPU-minutes."]}}